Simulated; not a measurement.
{"formula": "Cu2NiAsO6", "space_group": "C2/c", "property": "altermagnetism and spin splitting", "method": {"name": "r²SCAN+U (U = 3 eV on Cu and 2.4 eV on Ni)", "program": "dft", "known_error": "Its classing of a given order agreed with a second analysis for all 137 antiferromagnets in our tests, so it is as sure as the calculated order and structure."}, "notes": ["These values belong to the calculated collinear order, which may well not be the real one, and another order would have others.", "In the calculated order, spins are opposed in all of the Ni–Ni pairs at 2.82 Å and in all of the Cu–Cu pairs at 3.06 Å. The real crystal's pattern can be another.", "The remaining notes are on the crystal's structure and ground state.", "In our tests on ten oxides and oxychlorides of divalent Cu, the gap in r²SCAN with a U missed measured ones by 0.4 eV on average, and was from 1.0 too narrow to 0.4 too wide.", "r²SCAN+U can choose the wrong magnetic order, or give one to a crystal that really has none.", "Where Cu is beyond divalent, the gap and the moments can be false: r²SCAN with a U gave both to LaCuO₃, whose films are paramagnetic metals (Wang et al., arXiv:2504.07369, 2025)."], "caution": "The crystal's structure or ground state is in some doubt; see the notes after the results.", "values": {"is_altermagnet": false, "largest_spin_moment_within_a_sphere_μB": 1.02, "best_other_order_less_best_altermagnet_meV_per_magnetic_atom": -20}, "structure": {"cell": {"a": 9.624, "b": 8.345, "c": 4.977, "beta": 83.57}, "sites": [["Cu", "8f", 0.2269, 0.1318, 0.236], ["Ni", "4e", 0, 0.4201, 0.25], ["As", "4e", 0, 0.777, 0.25], ["O", "8f", 0.1108, 0.2685, 0.0342], ["O", "8f", 0.1047, 0.411, 0.5863], ["O", "8f", 0.1218, 0.0963, 0.585]], "relaxed_in": "r²SCAN+U (U = 3 eV on Cu and 2.4 eV on Ni)", "starting_structure": "a calculated one from the Alexandria database"}, "ground_state": {"method": "r²SCAN+U", "program": "dft", "energy_above_hull_meV_per_atom": 92, "magnetic_order": "antiferromagnetic"}, "notes_on_the_results": {"notes": ["It isn't an altermagnet, since an inversion takes one spin's atoms to the other's, which makes the two spins' bands the same at every k-point. Of the orders that were searched, the best altermagnet lies 20 meV per Cu or Ni atom higher. That compares the best order of each sort on the structure and k-points of the search's rougher runs, and so leaves out what each gains by relaxing.", "The remaining notes are on the crystal's structure and ground state.", "The crystal's relaxation moved far from the starting structure."]}}